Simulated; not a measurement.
{"formula": "BaNb2F11", "space_group": "Ibam", "property": "electric field gradients and quadrupole couplings", "method": {"name": "r²SCAN", "program": "dft", "known_error": "In our tests on 74 crystals, none a known magnet or with a U, 83 quadrupole couplings lay typically 10% from the measured ones, but small ones can be far off, and in four salts with nearly degenerate d orbitals Fe's Mössbauer splittings were mostly 1.6 to 3 times too large."}, "notes": ["The gradients are for atoms at rest. Vzz is the tensor's principal value of largest size. A coupling is the size of eQVzz/h, for the isotope's tabulated quadrupole moment Q (Stone, IAEA, INDC(NDS)-0833, 2021). A site's number counts its element's sites in the structure's order.", "The gradients are those of the magnetic state, whose order, uneven filling of the orbitals or slight distortion can give a site a gradient or an asymmetry that the structure's symmetry forbids. Where it makes a site's atoms differ, the largest is given. An NQR line leaves out the hyperfine field of that order, which would split it.", "The remaining notes are on the crystal's structure and ground state.", "Without a U, r²SCAN can turn an insulating oxide or halide with moments into a metal.", "r²SCAN can give a metal moments that are too large, or that the real one lacks, and can choose the wrong order."], "caution": "Some of these results are doubtful; see the notes after them.", "values": {"sites": {"Ba": {"Vzz_1e21_V_per_m2": 4.45, "asymmetry": 0.97, "isotope": "137Ba", "quadrupole_coupling_size_MHz": 25.4, "highest_NQR_line_MHz": 14.5}, "Nb": {"Vzz_1e21_V_per_m2": -9.93, "asymmetry": 0.88, "Vzz_axis": "along c", "isotope": "93Nb", "quadrupole_coupling_size_MHz": 76.9, "highest_NQR_line_MHz": 12.0}, "F1": {"Vzz_1e21_V_per_m2": 14.2, "asymmetry": 0.3}, "F2": {"Vzz_1e21_V_per_m2": 14.1, "asymmetry": 0.09}, "F3": {"Vzz_1e21_V_per_m2": 7.33, "asymmetry": 0.67}, "F4": {"Vzz_1e21_V_per_m2": 7.48, "asymmetry": 0.36}}}, "structure": {"cell": {"a": 7.696, "b": 10.136, "c": 12.106}, "sites": [["Ba", "4a", 0, 0, 0.25], ["Nb", "8j", 0.1287, 0.3211, 0], ["F", "4d", 0.5, 0, 0], ["F", "8j", 0.1379, 0.7161, 0], ["F", "16k", 0.0948, 0.1978, 0.1205], ["F", "16k", 0.247, 0.0769, 0.3896]], "relaxed_in": "r²SCAN", "starting_structure": "a calculated one from the Alexandria database"}, "ground_state": {"method": "r²SCAN", "program": "dft", "energy_above_hull_meV_per_atom": 51, "magnetic_order": "ferromagnetic", "kind_of_order_is_decided_in_this_method": false}, "notes_on_the_results": {"notes": ["By Löwdin's projections, Nb's d orbitals hold 2.74 electrons, and dxy + dx²−y² − (dxz + dyz)/2 − dz² is −0.22, with z along the axis of Vzz. These counts move charge from anions to cations, so they compare only between sites with like neighbours, and to about 0.03 electron. A positive imbalance makes Vzz more positive, but uneven p orbitals, which aren't counted, often outweigh it.", "At Ba, F1, F2, F3 and F4, a coarser mesh of k-points may change the gradient by up to a quarter, or by 0.04 × 10²¹ V/m² where it is small.", "Where the asymmetry is near 1, Vzz's sign and axis say little.", "The remaining notes are on the crystal's structure and ground state.", "The magnetic order is undecided, since the lowest states are too close to rank with confidence."]}, "run_times": {"this_property": ["r²SCAN single point with electric field gradients, 2 runs (28 atoms, spin-polarised): 37 s (144 k-points) and 64 s (256 k-points) on 16 vCPUs (AMD EPYC).", "r²SCAN single point (28 atoms, 240 k-points, spin-polarised): 53 s on 16 vCPUs (AMD EPYC).", "Together these used 41 vCPU-minutes."]}}